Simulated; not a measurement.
{"formula": "ZnGeO3", "space_group": "R-3", "property": "lattice thermal conductivity", "of": {"temperature_K": 600}, "method": {"name": "the phonons' Boltzmann equation with three-phonon, four-phonon and isotope scattering, and wave-like tunnelling between branches, on forces from r²SCAN", "program": "The DFT code, phono3py 4.13 and FourPhonon 1.3, with our own scripts for the force constants", "known_error": "In our test of r²SCAN near 300 K on 7 crystals with such strongly damped phonons, it was typically a factor of 1.4 from the measured value, and mostly too low."}, "notes": ["The crystal is taken as perfectly ordered, and any mixing of its elements on one kind of site, as in a solid solution, would usually lower the conductivity, and greatly if their masses differ widely.", "The conductivity is a mean over directions, for the perfect lattice as it is at 0 K, whether or not that survives to this temperature.", "The force constants were fitted to the forces in 142 randomly displaced supercells, with Born charges found by perturbation theory with r²SCAN.", "The strongest bonds set the cubic forces' share, which says little of a loosely held atom.", "The carriers' medians are weighted by the heat that each mode carries, and that of the free path needn't be the product of the other two. These medians follow whichever modes still carry the heat, so more scattering can raise them.", "Branches are counted from the lowest at each wavevector.", "The phonons' mesh has 1,089 wavevectors, and a listed mode's share of the heat is that of all its equivalent wavevectors together. The modes nearest Γ also stand for the longer waves that the mesh misses, so their shares, and those of the lowest frequencies, depend on the mesh. The four-phonon rates are sampled at random, so the lifetime and share of a mode that is scattered mostly that way can be far off.", "Tunnelling between branches is in the conductivity, and is left out of the shares of the heat and of the medians. Tunnelling isn't calculated again for any figure in grains, with one isotope or without four-phonon scattering.", "The grains' walls are taken to scatter every phonon.", "Wavevectors q are in the reciprocal axes of the conventional cell.", "The remaining notes are on the crystal's structure and ground state.", "The gap in r²SCAN is typically 20 to 30% too narrow, by our tests."], "caution": "Some of these results are doubtful; see the notes after them.", "values": {"conductivity_W_per_m_K": 4.6, "conductivity_by_axis_W_per_m_K": {"a": 5.2, "b": 5.2, "c": 3.5}, "isotopically_pure_conductivity_W_per_m_K": 4.6, "conductivity_in_100_nm_grains_W_per_m_K": 3.7, "lattice_thermal_diffusivity_mm2_per_s": 1.2, "isochoric_heat_capacity_MJ_per_m3_K": 3.85, "heat_carriers": {"median_free_path_nm": 16, "median_speed_km_per_s": 3.7, "median_lifetime_ps": 4.1, "percent_of_heat_capacity_that_carries_half_the_heat": 0.75}, "frequency_below_which_heat_is_carried_cm-1": {"50%": 75, "90%": 249}, "percent_of_heat_by_frequency_cm-1": {"0 to 50": 17, "50 to 100": 50, "100 to 150": 13, "150 to 200": 6, "200 to 250": 4, "250 to 300": 2, "300 to 350": 1, "350 to 400": 2, "400 to 450": 1, "450 to 500": 2, "over 500": 3}, "percent_of_heat_by_branch": {"1": 20, "2": 35, "3": 22, "4": 3, "5": 2, "6": 2, "7 to 30": 16}, "modes_that_carry_the_most_heat": [{"branch": 3, "at": "q = (1/11, 0, 0)", "equivalent_wavevectors": 6, "frequency_cm-1": 54, "speed_km_per_s": 7.6, "lifetime_ps": 16, "percent_of_heat": 8.9}, {"branch": 2, "at": "q = (1/11, 0, 0)", "equivalent_wavevectors": 6, "frequency_cm-1": 29, "speed_km_per_s": 4.1, "lifetime_ps": 32, "percent_of_heat": 5.3}, {"branch": 2, "at": "q = (0, 1/11, 1/3)", "equivalent_wavevectors": 6, "frequency_cm-1": 44, "speed_km_per_s": 4.1, "lifetime_ps": 22, "percent_of_heat": 3.5}, {"branch": 2, "at": "q = (1/11, 0, 1/3)", "equivalent_wavevectors": 6, "frequency_cm-1": 44, "speed_km_per_s": 4.1, "lifetime_ps": 20, "percent_of_heat": 3.1}, {"branch": 3, "at": "q = (0, 0, 1/3)", "equivalent_wavevectors": 2, "frequency_cm-1": 53, "speed_km_per_s": 6.5, "lifetime_ps": 14, "percent_of_heat": 2.6}, {"branch": 3, "at": "q = (1/11, 0, 1/3)", "equivalent_wavevectors": 6, "frequency_cm-1": 68, "speed_km_per_s": 6.4, "lifetime_ps": 4.7, "percent_of_heat": 1.9}, {"branch": 1, "at": "q = (0, 1/11, 1/3)", "equivalent_wavevectors": 6, "frequency_cm-1": 39, "speed_km_per_s": 4.0, "lifetime_ps": 10, "percent_of_heat": 1.6}, {"branch": 3, "at": "q = (1/11, 1/11, 0)", "equivalent_wavevectors": 6, "frequency_cm-1": 92, "speed_km_per_s": 6.9, "lifetime_ps": 4.3, "percent_of_heat": 1.6}], "heat_capacity_weighted_anharmonic_linewidth_percent_of_frequency": 4.1, "cubic_forces_at_classical_thermal_displacements_percent_of_harmonic": 18, "four_phonon_percent_of_heat_carrying_phonons_scattering": 17, "tunnelling_percent_of_conductivity": 14}, "structure": {"cell": {"a": 4.966, "c": 13.852}, "sites": [["Zn", "6c", 0, 0, 0.1326], ["Ge", "6c", 0, 0, 0.3437], ["O", "18f", 0.015, 0.3765, 0.9237]], "relaxed_in": "r²SCAN", "starting_structure": "a calculated one from the Materials Project"}, "ground_state": {"method": "r²SCAN", "program": "dft", "energy_above_hull_meV_per_atom": 16, "magnetic_order": "none"}, "notes_on_the_results": {"notes": ["The conductivity would be 19% higher without four-phonon scattering, and unchanged in the relaxation-time approximation.", "Our own correction for the longest sound waves, which phono3py's mesh samples poorly, gives 11% of the conductivity.", "At 600 K its phonons are strongly damped. Heat then also shifts their frequencies, which is left out, and can change the value by a third or more.", "A separate calculation of its harmonic spectrum, by frozen waves, found no imaginary mode at its own wavevectors.", "The remaining notes are on the crystal's structure and ground state.", "Learned potentials relaxed some other structures of this formula and put them higher, and DFT didn't calculate them, so one may still be lower."]}, "run_times": {"this_property": ["Drawing of randomly displaced supercells: 1 s on 4 vCPUs (AMD EPYC).", "r²SCAN single point, 124 runs: from 9 s (30 atoms, 12 k-points) to 19 s (40 atoms, 12 k-points) on 4 vCPUs (AMD EPYC), summing to 30 min.", "r²SCAN single point, 22 runs (50 atoms, 12 k-points): 6 to 10 s each on 16 vCPUs, summing to 2.9 min.", "r²SCAN DFPT permittivity and Born charges with their ground state (10 atoms, 98 k-points, 98-point k-mesh for the density and further k-points of its own for the field's response): 6 s on 16 vCPUs (AMD EPYC).", "phono3py and FourPhonon, phonon Boltzmann transport with three-phonon scattering and randomly sampled four-phonon processes, after a fit of force constants to given forces (10 atoms, 1,089 three-phonon q-points): 3.4 min on 16 vCPUs (AMD EPYC).", "Together these used 3.7 vCPU-hours."]}}